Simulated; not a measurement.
{"formula": "Sr4Nb2O9", "space_group": "P1", "property": "relaxed structure and formation energy", "method": {"name": "r²SCAN", "program": "dft", "known_error": "On oxides and halides in our tests, it missed measured formation enthalpies by 0.07 eV per atom and volumes by 1% on average. Its competing phases and elements may have used any of our builds. Put on one zero, their energies agreed within 0.13 meV per atom in nine of ten, but about one magnetic run in fifty ended in another state."}, "notes": ["DFT took every step of the relaxation. No distortion of lower symmetry was looked for, except any that an order of spins or orbitals brings, so the crystal may be unstable against one.", "The hull is built from a list of measured and predicted phases of these elements, in the same method. Most of those were relaxed by a learned potential and then loosely by DFT, which in a few left the potential's cell as it was.", "In our tests the cohesive energies of 22 transition metals missed by 0.4 eV per atom on average, and a compound carries its elements' errors in proportion.", "A label such as Sr1 counts that element's sites, in the structure's order.", "The formation energy is relative to fcc Sr (ferromagnetic in r²SCAN, unlike the real metal; the moments lower that metal by about 8 meV per Sr atom), bcc Nb and O₂ molecules.", "The gap in r²SCAN is typically 20 to 30% too narrow, by our tests."], "caution": "Some of these results are doubtful; see the notes after them.", "structure": {"cell": {"a": 5.833, "b": 5.82, "c": 14.698, "alpha": 89.24, "beta": 88.17, "gamma": 59.99}, "sites": [["Sr", "1a", 0, 0, 0], ["Sr", "1a", -0.0026, -0.0077, 0.7401], ["Sr", "1a", 0.3098, 0.3381, 0.3152], ["Sr", "1a", 0.3277, 0.327, 0.8259], ["Sr", "1a", 0.6143, 0.6957, 0.4152], ["Sr", "1a", 0.6274, 0.6641, 0.1566], ["Sr", "1a", 0.6444, 0.6934, 0.6544], ["Sr", "1a", 0.9227, 0.0426, 0.4934], ["Nb", "1a", 0.3142, 0.3306, 0.0753], ["Nb", "1a", 0.2934, 0.3478, 0.5795], ["Nb", "1a", 0.6746, 0.6579, 0.9129], ["Nb", "1a", 0.9595, 0.0029, 0.242], ["O", "1a", -0.0444, 0.4827, 0.0257], ["O", "1a", -0.0262, 0.6017, 0.5139], ["O", "1a", 0.1798, 0.6573, 0.1544], ["O", "1a", 0.1062, 0.561, 0.6908], ["O", "1a", 0.1881, 0.1486, 0.172], ["O", "1a", 0.183, 0.0841, 0.6084], ["O", "1a", 0.2042, 0.8321, 0.3335], ["O", "1a", 0.4235, 0.7991, 0.8219], ["O", "1a", 0.4478, 0.1344, 0.4617], ["O", "1a", 0.4353, 0.4959, -0.0177], ["O", "1a", 0.4486, -0.0107, 0.0032], ["O", "1a", 0.5107, 0.4988, 0.5396], ["O", "1a", 0.5915, 0.138, 0.6695], ["O", "1a", 0.6663, 0.1804, 0.1331], ["O", "1a", 0.8889, 0.3195, 0.8617], ["O", "1a", 0.739, 0.8681, 0.2793], ["O", "1a", 0.8759, 0.8077, 0.8755], ["O", "1a", 0.7629, 0.3327, 0.3022]], "relaxed_in": "r²SCAN", "before_relaxation": {"source": "a calculated one from the Materials Project", "space_group": "P1", "cell": {"a": 5.877, "b": 5.882, "c": 14.678, "alpha": 89.61, "beta": 89.33, "gamma": 60.71}, "sites": [["Sr", "1a", 0, 0, 0], ["Sr", "1a", 0.0107, 0.0423, 0.7345], ["Sr", "1a", 0.2841, 0.3674, 0.3231], ["Sr", "1a", 0.3515, 0.3236, 0.848], ["Sr", "1a", 0.5974, 0.7275, 0.4542], ["Sr", "1a", 0.6434, 0.6751, 0.1802], ["Sr", "1a", 0.6591, 0.7029, 0.6917], ["Sr", "1a", 0.919, 0.0682, 0.4894], ["Nb", "1a", 0.3195, 0.3424, 0.0909], ["Nb", "1a", 0.323, 0.3299, 0.597], ["Nb", "1a", 0.6699, 0.6697, 0.9262], ["Nb", "1a", 0.981, 0.0043, 0.2585], ["O", "1a", 0.007, 0.4495, 0.013], ["O", "1a", 0.0085, 0.6403, 0.5453], ["O", "1a", 0.0976, 0.6747, 0.1632], ["O", "1a", 0.1002, 0.4312, 0.7122], ["O", "1a", 0.1886, 0.1373, 0.1686], ["O", "1a", 0.2703, 0.0153, 0.5933], ["O", "1a", 0.3125, 0.7899, 0.3179], ["O", "1a", 0.3543, 0.8682, 0.8569], ["O", "1a", 0.4528, 0.1871, 0.4662], ["O", "1a", 0.4548, 0.5529, 0.022], ["O", "1a", 0.5367, 0.016, 0.0168], ["O", "1a", 0.5883, 0.4449, 0.5774], ["O", "1a", 0.5897, 0.1312, 0.7005], ["O", "1a", 0.6301, 0.2268, 0.1787], ["O", "1a", 0.7737, 0.3518, 0.8633], ["O", "1a", 0.8159, 0.8459, 0.3243], ["O", "1a", 0.8759, 0.7893, 0.8667], ["O", "1a", 0.8782, 0.3038, 0.335]]}}, "values": {"formation_energy_eV_per_atom": -3.145, "energy_above_hull_meV_per_atom": 37, "cohesive_energy_eV_per_atom": 6.19, "band_gap_eV": 2.35, "gap_is_direct": false, "least_direct_gap_eV": 2.48, "density_g_per_cm3": 5.23, "volume_Å3_per_atom": 14.4, "magnetic_order": "none", "dimensions_of_bonding": 3, "is_polar": true, "nearest_neighbours_Å": {"Nb–O": 1.85, "Sr–O": 2.33}, "neighbours": {"Sr1": "12 O at 2.47 to 3.33 Å [distorted SrO₁₂ cuboctahedron]", "Sr2 and Sr5": "6 O at 2.33 to 2.50 Å [SrO₆ octahedron, angles 75 to 112°]", "Sr3": "11 O at 2.40 to 3.39 Å [1 more O at 3.81 Å]", "Sr4": "10 O at 2.41 to 3.31 Å [1 more O at 3.44 Å]", "Sr6": "11 O (7 at 2.45 to 2.80 and 4 at 3.14 to 3.20 Å) [1 more O at 3.32 Å]", "Sr7": "6 O at 2.40 to 2.67 Å [2 more O at 3.40 to 3.42 Å]", "Sr8": "7 O at 2.40 to 3.17 Å [3 more O at 3.38 to 3.43 Å]", "Nb1 and Nb2": "6 O at 1.94 to 2.09 Å [NbO₆ octahedron, angles 82 to 103°]", "Nb3 and Nb4": "6 O (3 at 1.85 to 1.89 and 3 at 2.14 to 2.25 Å) [NbO₆ octahedron, uneven bonds, angles 82 to 98°]", "O1": "2 Nb at 1.98 and 2.22 Å (152° apart) and 3 Sr (1 at 2.51, 1 at 2.72 and 1 at 3.17 Å)", "O2, O4, O6, O7, O9 and O12": "1 Nb at 1.87 to 2.05 Å and 3 Sr at 2.33 to 2.75 Å", "O3 and O11": "2 Nb at 2.02 to 2.18 Å (163 to 168° apart) and 3 Sr at 2.59 to 3.12 Å", "O5 and O14": "2 Nb at 2.00 to 2.22 Å (157 to 162° apart) and 4 Sr (2 at 2.55 to 2.73 and 2 at 3.09 to 3.18 Å)", "O8": "1 Nb at 1.87 Å and 4 Sr at 2.50 to 3.07 Å", "O10": "2 Nb at 1.97 and 2.25 Å (160° apart) and 4 Sr (2 at 2.72 to 2.77 and 2 at 3.13 to 3.18 Å)", "O13, O15 and O16": "1 Nb at 1.88 to 2.06 Å and 4 Sr (3 at 2.35 to 2.67 and 1 at 3.06 to 3.31 Å)", "O17": "1 Nb at 1.85 Å and 4 Sr (2 at 2.47 to 2.50, 1 at 2.80 and 1 at 3.21 Å)", "O18": "1 Nb at 1.89 Å and 5 Sr (3 at 2.48 to 2.72 and 2 at 3.17 to 3.22 Å)"}, "shortest_distances_of_other_pairs_Å": {"Sr–Nb": 3.39, "Sr–Sr": 3.47}, "lowest_mixture_of_other_formulas": [{"formula": "Sr6Nb2O11", "space_group": "P1", "share_of_atoms": 0.543, "formation_energy_eV_per_atom": -3.145, "structure_is_from": "Alexandria"}, {"formula": "Sr5Nb4O15", "space_group": "P-3c1", "share_of_atoms": 0.457, "formation_energy_eV_per_atom": -3.215, "structure_is_from": "the Materials Project"}], "energy_above_that_mixture_meV_per_atom": 32, "lower_form_from_a_second_start": {"space_group": "P-1", "cell": {"a": 5.787, "b": 5.803, "c": 14.895, "alpha": 89.99, "beta": 88.74, "gamma": 60.21}, "sites": [["Sr", "2i", 0.0037, 0.9863, 0.2639], ["Sr", "2i", 0.3174, 0.3406, 0.5782], ["Sr", "2i", 0.3346, 0.3187, 0.0717], ["Sr", "2i", 0.3422, 0.3409, 0.8345], ["Nb", "1a", 0, 0, 0], ["Nb", "1b", 0, 0, 0.5], ["Nb", "2i", 0.3502, 0.3228, 0.3354], ["O", "2i", 0.1049, 0.4699, 0.2443], ["O", "2i", 0.1167, 0.1923, 0.4124], ["O", "2i", 0.1322, 0.6834, 0.4153], ["O", "2i", 0.2047, 0.9277, 0.1169], ["O", "2i", 0.2344, 0.1196, 0.9436], ["O", "2i", 0.2492, 0.6413, 0.953], ["O", "2i", 0.3585, 0.8339, 0.5514], ["O", "2i", 0.4155, 0.5623, 0.7057], ["O", "2i", 0.4438, 0.0242, 0.7092]]}}, "notes_on_the_results": {"notes": ["The crystal's relaxation moved far from the starting structure.", "Through its 6 to 12 O, each Sr shares faces with 0 to 7 Sr and 0 to 7 Nb, edges with 0 to 7 Sr and 0 to 3 Nb, and corners with 0 to 11 Sr and 0 to 6 Nb. Through its 6 O, each Nb shares faces with 1 to 7 Sr, edges with 1 to 4 Sr, and corners with 0 to 9 Sr and 0 to 6 Nb (Nb–O–Nb 152 to 168°).", "Started from a learned potential's guess instead, DFT relaxes the crystal into another form, with space group P-1 and 14.47 Å³ per atom, which is 8 meV per atom lower.", "Neighbours in that form: Sr1 has 10 O (6 at 2.40 to 2.77 and 4 at 3.15 to 3.33 Å) [1 more O at 3.59 Å]. Sr2 has 11 O at 2.49 to 3.20 Å [1 more O at 3.35 Å]. Sr3 has 9 O (6 at 2.45 to 2.80 and 3 at 3.29 to 3.30 Å) [1 more O at 3.60 Å]. Sr4 has 6 O at 2.33 to 2.57 Å [SrO₆ octahedron, uneven bonds, angles 76 to 103°]. Nb1 and Nb2 have 6 O at 1.97 to 2.05 Å [NbO₆ octahedron]. Nb3 has 6 O (3 at 1.86 to 1.88 and 3 at 2.16 to 2.26 Å) [NbO₆ octahedron, uneven bonds, angles 82 to 100°]. O1 and O9 have 1 Nb at 1.86 to 1.87 Å and 4 Sr (3 at 2.47 to 2.80 and 1 at 3.15 to 3.20 Å). O2 has 2 Nb at 2.03 and 2.16 Å (164° apart) and 3 Sr (1 at 2.63, 1 at 2.75 and 1 at 3.05 Å). O3 has 2 Nb at 2.03 and 2.17 Å (169° apart) and 4 Sr at 2.67 to 3.12 Å. O4 has 1 Nb at 2.05 Å and 4 Sr (2 at 2.40 to 2.42, 1 at 2.80 and 1 at 3.29 Å). O5 and O6 have 1 Nb at 1.97 to 1.98 Å and 4 Sr (3 at 2.33 to 2.55 and 1 at 3.30 Å). O7 has 2 Nb at 1.98 and 2.26 Å (154° apart) and 3 Sr (1 at 2.49, 1 at 2.86 and 1 at 3.01 Å). O8 has 1 Nb at 1.88 Å and 3 Sr (1 at 2.45, 1 at 2.52 and 1 at 2.57 Å). The shortest Sr–Nb distance is 3.43 Å and Sr–Sr 3.54 Å.", "The other values and the later notes are of the crystal, and not of that form.", "The crystal lies 37 meV per atom above another structure of this formula, one from the Materials Project in space group P6_3/m. That structure has a formation energy of −3.182 eV per atom and 15.7 Å³ per atom, and is listed with 30 atoms in its primitive cell. On its own mesh of k-points, that structure's gap is 4.3 eV in r²SCAN.", "No moments survive from a start with parallel spins.", "The band gap is indirect, from the zone-boundary point k = (0.5, 0.5, 0.5) to Γ. The least direct gap lies at Γ. Here k is in the reciprocal axes of the conventional cell."]}, "run_times": {"relaxation_and_ground_state": ["The learned potential PET-MAD, first guess at the structure, which DFT may not use (30 atoms): 29 s on 4 vCPUs (AMD EPYC).", "r²SCAN single point, 3 runs (30 atoms): from 17 s (24 k-points, spin-polarised) to 35 s (112 k-points) on 16 vCPUs (AMD EPYC), summing to 71 s.", "r²SCAN relaxation, 4 runs (30 atoms): from 22 s (24 k-points, 6 steps) to 49 s (112 k-points, 2 steps) on 16 vCPUs (AMD EPYC), summing to 2.3 min.", "r²SCAN single point with band energies, 2 runs (30 atoms, 24 k-points): 24 s (bands at 29 k-points) and 48 s (bands at 102 k-points) on 16 vCPUs (AMD EPYC).", "Together these used 77 vCPU-minutes."]}}